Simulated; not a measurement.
{"formula": "Y6C3SeS2", "space_group": "C2/m", "property": "Bader charges", "method": {"name": "r²SCAN, with Bader's analysis of the density", "program": "our DFT code", "known_error": "In our tests on over 100 crystals, our DFT code's and VASP's mean charges of an element differed by 0.01 e in the median, and by about 0.3 e at most, in perchlorates, where our DFT code's match a calculation with all the electrons."}, "notes": ["A Bader charge is not an oxidation state: in a salt it's usually smaller, and in an alloy it also counts how the atoms share the space.", "Our own script averages the atoms' charges, and gives any maximum of the density on a bond between two like atoms of a non-metal or metalloid to those atoms."], "caution": "The crystal's structure or ground state is in some doubt; see the notes after the results.", "structure": {"cell": {"a": 16.783, "b": 3.737, "c": 7.743, "beta": 106.1}, "sites": [["Y", "4i", 0.1588, 0, 0.1048], ["Y", "4i", 0.1773, 0, 0.5625], ["Y", "4i", 0.4907, 0, 0.777], ["C", "2a", 0, 0, 0], ["C", "4i", 0.3325, 0, 0.6681], ["Se", "2c", 0, 0, 0.5], ["S", "4i", 0.3332, 0, 0.1664]], "relaxed_in": "r²SCAN", "starting_structure": "a calculated one from the Alexandria database"}, "values": {"mean_charges_e": {"Y": 1.87, "C": -2.29, "Se": -1.41, "S": -1.48}, "mean_basin_volumes_Å3": {"Y": 14.4, "C": 21.2, "Se": 29.1, "S": 27.1}}, "ground_state": {"method": "r²SCAN", "program": "our DFT code", "energy_above_hull_meV_per_atom": 5, "magnetic_order": "none"}, "notes_on_the_results": {"notes": ["The remaining notes are on the crystal's structure and ground state.", "In r²SCAN, a gap as narrow as this crystal's is often half the real one, or less."]}, "run_times": {"this_property": ["Our DFT code, r²SCAN single point with Bader charges (12 atoms, 160 k-points): 25 s on 4 vCPUs (AMD EPYC)."]}}